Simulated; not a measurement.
{"guest": "Al", "face": "Al₃Sc(111)", "about": "Al in place of Sc, from the face inwards. That bears on whether it gathers at the face of a growing film of Al3Sc, or is buried in it. The face was cut from the crystal with a = 4.09 Å, with Al and Sc outermost.", "method": "Plane-wave PAW DFT in VASP 6.6.1, with its usual datasets at 450 eV. rev-vdW-DF2 made the structures, from the proposals of the learned potential PET-MAD. RPBE, BEEF-vdW and r²SCAN+rVV10 are single points on those, with all lengths scaled to each one's own lattice. The face is an ideal one, in a small cell with no other defect, and energies are electronic unless they say otherwise. The slab is Al54Sc18, 12.0 Å thick with its lowest 24 atoms held, in a cell of 0.87 nm² by 25.3 Å. Its k-mesh is 2×2 shifted for structures and 4×4 shifted for energies, which are extrapolated from a Gaussian smearing of 0.2 eV, and have a dipole correction. The slab's runs have no spin, and each state was tested for a magnet from one start in rev-vdW-DF2. Against rev-vdW-DF2's, lengths are +1.1% in RPBE, +0.1% in BEEF-vdW, -0.3% in r²SCAN+rVV10. The guest is counted from solid Al, and the atom that it replaces from solid Sc, which needn't be in equilibrium with this compound.", "search": "One Sc atom was replaced in each of 3 of its planes. At each site, PET-MAD relaxed 32 starts up to 1.5 Å off the site, and DFT the lowest one or two that stayed within 2.4 Å of it and left the other atoms on theirs. Any structure in which whole planes of the film had slid was set aside, even if lower, since these values are for the unfaulted film. The guest may be lower between the atoms, on top of the face, or where a neighbour has filled the site, none of which is sought here, and nor is any barrier.", "known_errors": ["Our check against measurements, mostly quoted ones, had only lone atoms in pure metals, with no halogen and only two on a lattice site. It added the interstitials' zero-point energies. For the deepest H's energy against the enthalpy of solution in the bulk, in 14 cases (H), rev-vdW-DF2 was off by a mean 0.11 eV (24% of their mean size), and by 21% in the changes between them, which met our mark. The first figure is 42% in RPBE, 52% in BEEF-vdW and 23% in r²SCAN+rVV10. For the face's state against the deepest, beside the enthalpy of segregation, in 15 cases (C, S, Si and H), rev-vdW-DF2 was off by a mean 0.29 eV (23% of their mean size), and by 56% in the changes between them, which missed our mark. The first figure is 25% in RPBE, 25% in BEEF-vdW and 30% in r²SCAN+rVV10. Those on a lattice site were off by 0.70 eV (50%) and 0.75 eV (79%), against measurements that we had marked beforehand as weak.", "In random samples, the differences between a case's states and tops moved by a mean 0.01 eV (1% of their mean size) and at most 0.10 eV, in 174 cases, with two more k-points each way in rev-vdW-DF2. Lone atoms' formation energies then moved by a mean 0.01 eV (1% of their mean size) and at most 0.14 eV, in 171 cases. The Bader charges' grid wasn't tested.", "Our DFT code, a second code with its own datasets, differed on the energies between states and tops by a mean 0.02 eV (1% of their mean size) and at most 0.14 eV, in 122 cases, and in r²SCAN+rVV10 by a mean 0.02 eV (1% of their mean size) and at most 0.15 eV, in 122 cases. It didn't repeat the formation energies.", "On lattice sites, a larger slab moved those differences in rev-vdW-DF2 by a mean 0.11 eV (13% of their mean size) and at most 0.53 eV, in 18 cases, and the formation energies by a mean 0.09 eV (5% of their mean size) and at most 0.59 eV, in 20 cases.", "Between the atoms, a larger slab moved those differences in rev-vdW-DF2 by a mean 0.08 eV (4% of their mean size) and at most 0.37 eV, in 9 cases, and the formation energies by a mean 0.05 eV (4% of their mean size) and at most 0.20 eV, in 9 cases.", "With three times the starts, on the same potential, 1 of 119 states and 1 of 15 tops were new or over 0.05 eV lower."], "sites": [{"site_under_the_outermost_atoms_Å": 0.2, "the_guest_lies": "in the site", "formation_energy_eV": {"rev-vdW-DF2": 1.74, "RPBE": 1.69, "BEEF-vdW": 1.75, "r²SCAN+rVV10": 1.85, "range": "0.16 eV, 9% of their mean size", "signs": "agree"}, "energy_over_that_at_4.9_Å_eV": {"rev-vdW-DF2": -0.9, "RPBE": -0.77, "BEEF-vdW": -0.84, "r²SCAN+rVV10": -0.95, "range": "0.18 eV, 21% of their mean size", "signs": "agree"}, "in_rev-vdW-DF2": {"move_off_the_site_Å": 0.31, "height_over_the_clean_face's_outermost_atoms_Å": 0.07, "nearest_neighbours_Å": {"Al": [2.87, 2.87, 2.88, 2.88, 2.9, 2.9, 3.0, 3.0, 3.02]}, "bader_charge_e": 0.1, "largest_move_of_a_film_atom_Å": 0.09, "it_and_its_neighbours_Å": "Al 0.00 0.00 0.07; Al -0.02 2.87 -0.11; Al 2.50 1.42 -0.11; Al -2.50 1.42 -0.08; Al 2.48 -1.46 -0.08; Al -0.01 -2.89 -0.12; Al -2.50 -1.45 -0.12; Al 1.65 -0.02 -2.43; Al -0.84 1.42 -2.43; Al -0.84 -1.45 -2.44"}}, {"site_under_the_outermost_atoms_Å": 2.6, "the_guest_lies": "in the site", "formation_energy_eV": {"rev-vdW-DF2": 2.19, "RPBE": 2.04, "BEEF-vdW": 2.15, "r²SCAN+rVV10": 2.35, "range": "0.31 eV, 14% of their mean size", "signs": "agree"}, "energy_over_that_at_4.9_Å_eV": {"rev-vdW-DF2": -0.45, "RPBE": -0.42, "BEEF-vdW": -0.44, "r²SCAN+rVV10": -0.45, "range": "0.03 eV, 7% of their mean size", "signs": "agree"}, "in_rev-vdW-DF2": {"move_off_the_site_Å": 0.18, "height_over_the_clean_face's_outermost_atoms_Å": -2.41, "nearest_neighbours_Å": {"Al": [2.85, 2.85, 2.87, 2.87, 2.87, 2.87, 2.88, 2.88, 2.93, 2.96, 2.97, 2.97]}, "bader_charge_e": 0.08, "largest_move_of_a_film_atom_Å": 0.06, "it_and_its_neighbours_Å": "Al 0.00 0.00 -2.41; Al -2.48 1.41 -2.53; Al 2.46 -1.44 -2.53; Al -2.49 -1.43 -2.53; Al 0.02 2.87 -2.54; Al 2.48 1.45 -2.54; Al 0.01 -2.87 -2.53; Al -1.68 -0.01 -0.07; Al 0.83 -1.46 -0.07; Al 0.84 1.46 -0.01; Al -0.82 -1.42 -4.87; Al -0.82 1.42 -4.88; Al 1.64 0.00 -4.88"}}, {"site_under_the_outermost_atoms_Å": 4.9, "the_guest_lies": "in the site", "formation_energy_eV": {"rev-vdW-DF2": 2.64, "RPBE": 2.46, "BEEF-vdW": 2.59, "r²SCAN+rVV10": 2.8, "range": "0.34 eV, 13% of their mean size", "signs": "agree"}, "in_rev-vdW-DF2": {"move_off_the_site_Å": 0.08, "height_over_the_clean_face's_outermost_atoms_Å": -4.83, "nearest_neighbours_Å": {"Al": [2.83, 2.83, 2.83, 2.85, 2.85, 2.86, 2.86, 2.86, 2.86, 2.93, 2.93, 2.93]}, "bader_charge_e": 0.17, "largest_move_of_a_film_atom_Å": 0.05, "it_and_its_neighbours_Å": "Al 0.00 0.00 -4.83; Al -1.64 -0.01 -2.53; Al 0.82 -1.43 -2.53; Al 0.82 1.42 -2.52; Al 2.47 -1.43 -4.92; Al -2.47 1.42 -4.92; Al 2.48 1.43 -4.93; Al 0.00 2.86 -4.93; Al 0.01 -2.86 -4.93; Al -2.48 -1.42 -4.92; Al -0.82 -1.42 -7.26; Al -0.82 1.42 -7.26; Al 1.64 0.00 -7.26"}}], "run_times": ["rev-vdW-DF2 single points on a crystal at several volumes in VASP, 3 runs (1 to 4 atoms): 364 to 442 s each on 16 vCPUs (AMD EPYC).", "RPBE single points on a crystal at several volumes in VASP, 3 runs (1 to 4 atoms): 19 to 56 s each on 16 vCPUs (AMD EPYC).", "BEEF-vdW single points on a crystal at several volumes in VASP, 3 runs (1 to 4 atoms): 347 to 589 s each on 16 vCPUs (AMD EPYC).", "r²SCAN+rVV10 single points on a crystal at several volumes in VASP, 3 runs (1 to 4 atoms): 100 to 231 s each on 16 vCPUs (AMD EPYC).", "a search with the learned potential PET-MAD, 4 runs (72 atoms): 64 to 81 s each on 16 vCPUs (AMD EPYC).", "rev-vdW-DF2 relaxation of a slab in VASP, with the learned potential PET-MAD choosing the steps, 5 runs (72 atoms): 293 to 597 s each on 16 vCPUs (AMD EPYC, Intel Xeon).", "rev-vdW-DF2 single point on a slab in VASP, with Bader's charges by critic2, 4 runs (72 atoms): 405 to 879 s each on 16 vCPUs (AMD EPYC, Intel Xeon).", "RPBE, BEEF-vdW and r²SCAN+rVV10 single points on a slab in VASP, 4 runs (72 atoms): 2,177 to 3,815 s each on 16 vCPUs (AMD EPYC, Intel Xeon).", "rev-vdW-DF2 test for spin in VASP, 4 runs (72 atoms): 716 to 1,133 s each on 16 vCPUs (AMD EPYC)."]}